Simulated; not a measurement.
{"formula": "LiTcF5", "space_group": "C2/c", "property": "magnetic ground state among collinear orders", "method": {"name": "r²SCAN", "program": "dft", "known_error": "On insulators without a U in our tests, it told rightly whether a magnet has a net moment or is an antiferromagnet in 124 of 135, missed measured ordered moments by 0.4 μB on average, and gave an order to 9 of 22 that really have none. Its competing phases and elements may have used any of our builds. Put on one zero, their energies agreed within 0.13 meV per atom in nine of ten, but about one magnetic run in fifty ended in another state."}, "notes": ["The moments are spins alone, and a site's is that within a sphere whose radius is about 0.4 of its atom's shortest bond. That holds only a third to three quarters of a 4d or 5d ion's spin.", "A label such as F2 counts that element's sites, in the structure's order."], "caution": "Some of these results are doubtful; see the notes after them.", "structure": {"cell": {"a": 8.094, "b": 7.029, "c": 7.651, "beta": 118.65}, "sites": [["Li", "4e", 0, 0.4291, 0.25], ["Tc", "4a", 0, 0, 0], ["F", "4e", 0, 0.9214, 0.25], ["F", "8f", 0.0394, 0.2604, 0.4555], ["F", "8f", 0.2338, 0.4559, 0.8533]], "relaxed_in": "r²SCAN", "starting_structure": "a calculated one from the Alexandria database"}, "values": {"magnetic_order": "antiferromagnetic", "kind_of_order_is_decided_in_this_method": true, "net_moment_μB_per_formula_unit": 0.0, "site_moments_μB": {"Tc": [1.67, -1.67], "F2": [0.09, -0.09], "F3": [0.09, -0.09]}, "list_of_orders": [{"order": "spins opposed in all of the Tc–Tc pairs at 3.82 Å, none at 5.34 Å and all at 5.37 Å", "energy_meV_per_magnetic_atom": -16.0}, {"order": "spins opposed in all of the Tc–Tc pairs at 3.82 Å, half at 5.34 Å and half at 5.37 Å", "energy_meV_per_magnetic_atom": -15.9}, {"order": "the ground state's order (spins opposed in all of the Tc–Tc pairs at 3.82 Å, all at 5.34 Å and none at 5.37 Å)", "energy_meV_per_magnetic_atom": -15.9}, {"order": "spins opposed in half of the Tc–Tc pairs at 3.82 Å, half at 5.34 Å and all at 5.37 Å", "energy_meV_per_magnetic_atom": -7.7}, {"order": "parallel spins", "energy_meV_per_magnetic_atom": 0}]}, "ground_state": {"method": "r²SCAN", "program": "dft", "energy_above_hull_meV_per_atom": 19}, "notes_on_the_results": {"notes": ["By their coarse meshes of k-points, the list's energies can be several meV off.", "Spins are opposed in all of the Tc–Tc pairs at 3.83 Å and in all at 5.34 Å. The spins form alternating (001) layers, 3.4 Å apart. The pairs that F bridges at over 140° are Tc–F–Tc at 3.83 Å (148°), all opposed.", "This is the lowest state found from nine collinear starts. The list's distances and energies, per Tc, are from rougher runs with fewer k-points, on the structure relaxed from parallel spins. With the two compared states relaxed and with the full k-points, this state lies 17.9 meV per Tc below parallel spins. The order that is lowest in the list has no final run to set against this one, so the pattern of the opposed spins is in doubt. The list leaves out further states, from −7.7 up.", "Without a U, the gap in r²SCAN of a compound with moments on an open d shell can be several times too narrow."]}}